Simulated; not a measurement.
{"about": "The threshold displacement energy is the least kinetic energy that one atom of a crystal has to be given for a defect to be left behind. It decides which ions and electrons damage the crystal in plasma etching, ion implantation and electron microscopy, and it depends strongly on the direction of the kick.", "case": "O, bonded to 1 Ga and 3 In, in InGaZnO4 (layered, Ga/Zn-ordered structure), kicked in one direction (about 3° off the line of one of its bonds, towards that neighbour, 3° from pointing at a bonded neighbour)", "series": ["Displacing O, bonded to 1 Ga and 3 In, in InGaZnO4 (layered, Ga/Zn-ordered structure), as the kick's direction (indexed in axes of about 5.8, 3.3 and 8.6 Å) changes", "Displacing an atom Q, bonded to 3 A and 1 X, in crystals AXZQ4 of the layered, Ga/Zn-ordered structure, with the kick's direction fixed (about 3° off the line of one of its bonds, towards that neighbour, 3° from pointing at a bonded neighbour), as the crystal changes"], "method": "Born–Oppenheimer molecular dynamics in r²SCAN, in VASP (plane waves to 400 eV, the PAW files In_d_GW, Ga_d_GW, Zn_GW, O_GW_new, the Γ point alone, no spin, and Gaussian smearing of 0.1 eV), in a cell of 182 atoms at the lattice constants of r²SCAN. One atom of the relaxed crystal is given the kick, and our own velocity Verlet integrator moves the atoms on VASP's forces. Friction on the half of the atoms that lie farthest from the kick stands in for the rest of the crystal. A trajectory ends once every atom is back on a site of its own element, though not necessarily its first one, or once the damage has stopped changing. What is left is then relaxed, and counts as damage if an atom is still out of place and the cell lies over 0.5 eV above the perfect one. The kick is raised in strides of 20%, or more while no atom gets far, and the first stride that leaves damage is halved. Where an atom first went over 1.8 bonds and came back, at under two thirds of the threshold, the kicks 9.5% on either side are tried too. This ordered crystal stands in for the films in chips, which are mostly amorphous.", "limits": "The nuclei are classical and start at rest, with no thermal or zero-point motion, which would blur the threshold. The electrons stay in their lowest state without spin, so excited states and doping play no part. The cell as a whole is neutral, though a vacancy and an interstitial in it can take opposite charges. Damage counts as lasting if it's still there at the end, however small the barrier to its healing, so much of it may not survive at room temperature. A stronger kick doesn't always leave more damage, and a narrow window of damage can be missed between the kicks that were tried, or below them.", "tests_of_the_method": "The cell's size, the friction and the rules for ending a trajectory were tested without DFT, on 180 thresholds in eight classical models of Si, diamond, SiC, GaN, CdTe, quartz and MgO, against longer runs in cells of about 4,000 atoms with no friction, and with the damage relaxed in both. Of the thresholds for any damage, 60% were the same and 86% within 20%, but 8% differed by over a factor of 1.5, and those for a vacancy and an interstitial did about as well. In the same models a search in steps of 9.5% found a lower window of damage in a tenth of the cases, a median 30% lower. The PAW files' errors at short range are from two free atoms' energy in r²SCAN, in VASP at 400 eV, less that with all electrons, in PySCF. Of 24 relaxed vacancy–interstitial pairs that were drawn at random (in Al2O3, AlN, GaAs, Ge, MgO, Si3N4, SiC, SiGe, SiO2), and run for 0.5 ps at about 250 K, 24 lasted. ", "lab_check": "In oxides this method missed its check against measurements. It sets r²SCAN's least threshold for a vacancy and an interstitial, over 10 to 16 directions, against one study's least threshold for each atom, as measured by irradiation with electrons: Al in Al2O3, 16.4 against 18 eV (−9%, Radiation Effects 74, 181 (1983)); O in Al2O3, 21.6 against 76 eV (−72%, Radiation Effects 74, 181 (1983)); O in MgO, 19.7 against 49 eV (−60%, J. Chem. Phys. 90, 807 (1989)). Other measurements for O in Al2O3 run from 40 to 90 eV. The median error is 60%, against a pass mark of 25%. Of the 3 pairs whose measured values differ by a factor of 1.5 or more, 3 are in the right order, against a mark of 80%, and the error in their log ratios is 81% of those ratios' size, against a mark of 50%. That is 3 of the 6 atoms that were planned, and the rest were left out for their cost and their little use in chips. Our damage may be among any element and has to last only a picosecond or less, whereas a measurement is put down to one element, and sees only defects that last far longer. The cause of the miss isn't known. These lowest pairs were each run for 0.5 ps at about 280 K and at 890 K. That of O in Al2O3 healed in one of its two runs, but the next lowest, at 23.7 eV, lasted, as did the other two.", "crystal_in_r²SCAN": {"name": "InGaZnO4 (layered, Ga/Zn-ordered structure)", "axes_in_which_directions_are_indexed_Å": {"a": [5.763, 0.0, 0.001], "b": [0.0, 3.3, 0.0], "c": [0.002, 0.0, 8.599]}, "volume_per_atom_Å³": 11.68, "masses_Da": {"In": 114.82, "Ga": 69.72, "Zn": 65.38, "O": 16.0}, "shortest_distance_between_the_supercell's_images_Å": 13.2, "the_struck_atom's_bonds_Å": {"Ga": [1.94], "In": [2.21, 2.21, 2.23]}, "the_struck_atom's_Bader_charge": -1.31, "mean_Bader_charges": {"In": 1.94, "Ga": 1.92, "Zn": 1.32, "O": -1.29}}, "direction": {"name": "about 3° off the line of one of its bonds, towards that neighbour, 3° from pointing at a bonded neighbour", "unit_vector": [0.033, -0.041, -0.999], "atoms_near_its_line": [{"element": "Ga", "ahead_Å": 1.94, "aside_Å": 0.1}, {"element": "O", "ahead_Å": 2.1, "aside_Å": 1.94}, {"element": "O", "ahead_Å": 2.18, "aside_Å": 1.93}, {"element": "O", "ahead_Å": 2.24, "aside_Å": 1.78}, {"element": "O", "ahead_Å": 4.1, "aside_Å": 0.22}, {"element": "Zn", "ahead_Å": 4.57, "aside_Å": 1.7}]}, "threshold_displacement_energy_in_r²SCAN": {"for_any_lasting_damage": {"eV": 31.1, "between_eV": [29.7, 32.6]}, "for_a_vacancy_and_an_interstitial": {"eV": 31.1, "between_eV": [29.7, 32.6]}, "about": "Each is the middle of the two kicks that it lies between. The second needs an empty site: one that is left over when as many sites as possible are each given an atom of their own, within 0.8 of their shortest bond, or 0.65 for an atom of another element that has a nearer site. The second is usually sought up to three times the first, or 153 eV. The first also counts switched bonds and swapped atoms, if they cost over 0.5 eV. Either counts damage among any of the crystal's elements, and not only the struck one."}, "kicks_tried_in_r²SCAN": [{"kick_eV": 11.9, "outcome": "no damage: the crystal healed", "farthest_move_of_the_struck_atom_Å": 1.29, "most_kinetic_energy_of_another_atom_eV": 4.9, "fs": 123, "steps": 55, "drift_in_energy_as_percent_of_the_kick": -1.2}, {"kick_eV": 14.3, "outcome": "no damage: the crystal healed", "farthest_move_of_the_struck_atom_Å": 1.57, "most_kinetic_energy_of_another_atom_eV": 6.2, "fs": 123, "steps": 60, "drift_in_energy_as_percent_of_the_kick": -1.5}, {"kick_eV": 17.2, "outcome": "no damage: the crystal healed", "farthest_move_of_the_struck_atom_Å": 1.86, "most_kinetic_energy_of_another_atom_eV": 7.6, "fs": 126, "steps": 67, "drift_in_energy_as_percent_of_the_kick": -1.1}, {"kick_eV": 20.6, "outcome": "no damage: the crystal healed", "farthest_move_of_the_struck_atom_Å": 2.15, "most_kinetic_energy_of_another_atom_eV": 9.5, "fs": 128, "steps": 74, "drift_in_energy_as_percent_of_the_kick": -0.3}, {"kick_eV": 24.8, "outcome": "no damage: the crystal healed", "farthest_move_of_the_struck_atom_Å": 2.44, "most_kinetic_energy_of_another_atom_eV": 11.7, "fs": 194, "steps": 101, "drift_in_energy_as_percent_of_the_kick": -1.3}, {"kick_eV": 29.7, "outcome": "no damage: the crystal healed", "farthest_move_of_the_struck_atom_Å": 2.91, "most_kinetic_energy_of_another_atom_eV": 14.4, "fs": 198, "steps": 109, "drift_in_energy_as_percent_of_the_kick": -1.3}, {"kick_eV": 32.6, "outcome": "damage (empty sites: 1 O; atoms between sites or sharing one: 1 O)", "farthest_move_of_the_struck_atom_Å": 3.5, "most_kinetic_energy_of_another_atom_eV": 16.0, "stored_energy_eV": 6.16, "fs": 636, "steps": 234, "drift_in_energy_as_percent_of_the_kick": -4.6}, {"kick_eV": 35.7, "outcome": "damage (empty sites: 1 O; atoms between sites or sharing one: 1 O)", "farthest_move_of_the_struck_atom_Å": 3.69, "most_kinetic_energy_of_another_atom_eV": 17.8, "stored_energy_eV": 6.16, "fs": 609, "steps": 232, "drift_in_energy_as_percent_of_the_kick": -4.6}], "course_of_the_weakest_damaging_kick_in_r²SCAN": {"kick_eV": 32.6, "columns": ["fs", "the struck atom's distance from its site, Å", "its kinetic energy, eV", "the cell's potential energy, eV"], "rows": [[2.84, 0.55, 26.59, 5.85], [3.99, 0.74, 16.93, 15.15], [5.9, 0.91, 0.5, 27.1], [8.25, 0.78, 9.14, 8.5], [12.48, 0.33, 14.94, 1.81], [18.35, 0.61, 12.35, 8.41], [27.95, 1.49, 7.82, 11.59], [41.97, 2.51, 3.12, 19.47], [62.75, 3.21, 0.39, 21.13], [94.47, 2.93, 0.48, 20.68], [139.25, 3.21, 0.23, 19.89], [207.86, 3.25, 0.05, 17.12], [313.65, 3.45, 0.02, 16.57], [467.39, 3.48, 0.03, 13.71]], "highest_potential_energy": {"eV": 27.1, "as_percent_of_the_kick": 83, "fs": 5.9, "the_struck_atom's_distance_from_its_site_Å": 0.91}, "most_kinetic_energy_of_another_atom": {"element": "Ga", "eV": 16.0, "fs": 9.9}, "closest_approaches_Å": {"Ga–Ga": 2.28, "Ga–In": 2.99, "Ga–O": 1.09, "Ga–Zn": 2.27, "In–In": 3.05, "In–O": 1.65, "In–Zn": 2.98, "O–O": 1.82, "O–Zn": 1.55, "Zn–Zn": 2.68}, "error_of_the_PAW_files_for_two_free_atoms_that_close_as_percent_of_the_kick": {"Ga–O": -0.6, "In–O": 0.1, "O–Zn": 0.4}}, "what_it_leaves_in_r²SCAN": {"kick_eV": 32.6, "the_struck_atom_ends": "between sites, 3.2 Å from its start", "empty_sites": [{"element": "O", "from_the_struck_atom's_site_Å": 2.91}], "atoms_out_of_place": 1, "those_atoms": [{"atom": "the struck O (number 8)", "moved_Å": 3.15, "nearest_site": "O", "from_that_site_Å": 2.1, "from_the_nearest_empty_site_or_its_periodic_image_Å": 5.71, "neighbours_Å": [["Ga", 1.9], ["Zn", 2.01], ["Zn", 2.01]]}], "atoms_that_took_a_like_atom's_site": 1, "stored_energy_eV": 6.16, "stored_as_percent_of_the_kick": 19}, "energies_by_method": {"about": "Single points in VASP, without spin, on the r²SCAN structures from the kick of 32.6 eV, each less the perfect cell's energy in the same method. They show how far the methods agree on the energies behind the threshold, and aren't thresholds themselves.", "potential_energy_of_its_highest_frame": {"r²SCAN": {"eV": 27.1}, "PBEsol": {"eV": 26.23, "percent_over_r²SCAN": -3.2}, "RPBE": {"eV": 26.77, "percent_over_r²SCAN": -1.2}, "HSE06": {"eV": 27.01, "percent_over_r²SCAN": -0.3}, "with_other_settings": {"r²SCAN on four k-points": {"eV": 27.09, "percent_over_r²SCAN": -0.1}, "r²SCAN at 900 eV, with the PAW files In_d_GW, Ga_d_GW, Zn_sv_GW, O_h_GW": {"eV": 28.15, "percent_over_r²SCAN": 3.8}}, "the_methods_agree_on_its_sign": true}, "energy_stored_in_the_relaxed_damage": {"r²SCAN": {"eV": 6.16}, "PBEsol": {"eV": 5.75, "percent_over_r²SCAN": -6.6}, "RPBE": {"eV": 6.09, "percent_over_r²SCAN": -1.2}, "HSE06": {"eV": 6.33, "percent_over_r²SCAN": 2.8}, "with_other_settings": {"r²SCAN on four k-points": {"eV": 6.15, "percent_over_r²SCAN": -0.2}, "r²SCAN at 900 eV, with the PAW files In_d_GW, Ga_d_GW, Zn_sv_GW, O_h_GW": {"eV": 6.17, "percent_over_r²SCAN": 0.2}}, "the_methods_agree_on_its_sign": true}, "spin": "In r²SCAN, a start from parallel moments on the atoms around the damage finds no lower state with spin."}, "projectiles_from_r²SCAN's_threshold_for_any_damage": {"about": "The least energy with which each could hand a free atom of this element 31.1 eV, in one head-on collision. These aren't a real ion's thresholds: it loses energy on its way in and pushes on several atoms at once, but in a compound can hand on more by way of another element's atom.", "ions_eV": {"H": 139.0, "He": 48.6, "B": 32.3, "F": 31.3, "Ar": 38.1, "As": 53.6, "Xe": 80.3}, "electron_keV": 191.0}, "doubts": ["Some of these results are doubtful; see the notes after them."], "structures": {"about": "Lengths are in Å, positions are Cartesian, and atoms are counted from 0.", "primitive_cell": {"symbols": ["In", "In", "Ga", "Ga", "Zn", "Zn", "O", "O", "O", "O", "O", "O", "O", "O"], "cell": [[5.7629, 0.0, 0.0012], [0.0, 3.3002, 0.0], [-2.0026, 0.0, 8.5986]], "positions": [[1.8802, 1.6501, 4.2999], [4.7616, 0.0, 4.3005], [-0.0501, 1.6501, 7.3654], [3.8104, 1.6501, 1.2344], [2.8194, 0.0, 7.2937], [0.9409, 0.0, 1.3061], [1.958, 1.6501, 0.9223], [1.8024, 1.6501, 7.6775], [3.8109, 1.6501, 3.1772], [-0.0506, 1.6501, 5.4226], [4.7297, 0.0, 1.0303], [-0.9694, 0.0, 7.5695], [0.902, 0.0, 3.2909], [2.8583, 0.0, 5.3089]]}, "struck_atom_of_the_primitive_cell": 8, "supercell_in_primitive_vectors": [[-2, -1, -1], [1, -2, -1], [1, -3, 1]], "struck_atom_of_the_supercell": {"number": 8, "starts_at": [0.05, -8.25, -5.424]}, "supercell_after_the_kick_of_32.6_eV": {"symbols": ["In", "In", "Ga", "Ga", "Zn", "Zn", "O", "O", "O", "O", "O", "O", "O", "O", "In", "In", "Ga", "Ga", "Zn", "Zn", "O", "O", "O", "O", "O", "O", "O", "O", "In", "In", "Ga", "Ga", "Zn", "Zn", "O", "O", "O", "O", "O", "O", "O", "O", "In", "In", "Ga", "Ga", "Zn", "Zn", "O", "O", "O", "O", "O", "O", "O", "O", "In", "In", "Ga", "Ga", "Zn", "Zn", "O", "O", "O", "O", "O", "O", "O", "O", "In", "In", "Ga", "Ga", "Zn", "Zn", "O", "O", "O", "O", "O", "O", "O", "O", "In", "In", "Ga", "Ga", "Zn", "Zn", "O", "O", "O", "O", "O", "O", "O", "O", "In", "In", "Ga", "Ga", "Zn", "Zn", "O", "O", "O", "O", "O", "O", "O", "O", "In", "In", "Ga", "Ga", "Zn", "Zn", "O", "O", "O", "O", "O", "O", "O", "O", "In", "In", "Ga", "Ga", "Zn", "Zn", "O", "O", "O", "O", "O", "O", "O", "O", "In", "In", "Ga", "Ga", "Zn", "Zn", "O", "O", "O", "O", "O", "O", "O", "O", "In", "In", "Ga", "Ga", "Zn", "Zn", "O", "O", "O", "O", "O", "O", "O", "O", "In", "In", "Ga", "Ga", "Zn", "Zn", "O", "O", "O", "O", "O", "O", "O", "O"], "cell": [[-9.5233, -3.3002, -8.601], [7.7656, -6.6004, -8.5974], [3.7603, -9.9006, 8.5998]], "positions": [[-1.85, -8.25, -4.19], [0.99, -9.86, -4.13], [-3.88, -8.25, -1.22], [0.36, -8.27, -7.3], [-0.89, -9.79, -1.4], [-2.99, -10.12, -7.31], [0.01, -8.25, -5.48], [-2.1, -8.25, -0.81], [0.06, -8.24, -2.27], [-3.8, -8.25, -3.18], [1.08, -9.95, -7.61], [-4.76, -9.91, -1.05], [-2.86, -9.81, -5.43], [-1.03, -10.09, -3.43], [-1.9, -4.89, -4.44], [0.99, -6.63, -4.14], [-3.77, -4.98, -1.26], [0.12, -4.94, -7.35], [-0.89, -6.7, -1.4], [-2.94, -6.4, -7.29], [-1.75, -4.93, -7.63], [-1.92, -5.01, -0.93], [0.12, -4.96, -5.44], [-3.82, -4.95, -3.21], [1.08, -6.59, -7.61], [-4.75, -6.59, -1.06], [-2.87, -6.67, -5.41], [-1.03, -6.41, -3.42], [3.88, -14.87, -4.24], [6.76, -16.5, -4.3], [1.97, -14.88, -1.19], [5.76, -14.85, -7.37], [4.82, -16.52, -1.23], [2.94, -16.5, -7.28], [3.88, -14.85, -7.58], [3.81, -14.87, -0.89], [5.77, -14.87, -5.38], [1.92, -14.92, -3.11], [6.71, -16.49, -7.48], [1.06, -16.6, -0.79], [2.91, -16.51, -5.28], [4.84, -16.55, -3.21], [3.88, -11.55, -4.26], [6.75, -13.2, -4.33], [1.98, -11.62, -1.18], [5.84, -11.58, -7.37], [4.86, -13.21, -1.28], [2.94, -13.2, -7.22], [3.99, -11.6, -7.68], [3.83, -11.58, -0.92], [5.79, -11.53, -5.41], [1.94, -11.57, -3.13], [6.72, -13.22, -7.47], [1.02, -13.26, -0.99], [2.89, -13.22, -5.24], [4.86, -13.21, -3.27], [1.89, -11.53, 4.26], [4.78, -13.21, 4.31], [-0.02, -11.56, 7.35], [3.85, -11.57, 1.24], [2.82, -13.25, 7.25], [0.9, -13.17, 1.28], [2.01, -11.62, 1.01], [1.83, -11.56, 7.67], [3.85, -11.55, 3.18], [-0.04, -11.55, 5.42], [4.79, -13.2, 1.02], [-0.93, -13.21, 7.55], [0.85, -13.18, 3.27], [2.85, -13.17, 5.27], [3.95, -8.26, -4.4], [6.77, -9.91, -4.26], [1.72, -8.24, -1.36], [5.86, -8.27, -7.41], [4.73, -9.86, -1.31], [3.06, -9.95, -7.25], [3.99, -8.27, -7.65], [3.64, -8.26, -0.89], [5.86, -8.26, -5.45], [2.22, -8.24, -3.28], [6.74, -9.92, -7.58], [1.1, -10.05, -0.87], [2.88, -9.94, -5.3], [4.88, -9.9, -3.28], [1.88, -8.24, 4.22], [4.75, -9.89, 4.29], [-0.04, -8.26, 7.34], [3.69, -8.27, 1.19], [2.84, -9.9, 7.26], [0.93, -9.94, 1.26], [1.86, -8.24, 1.06], [1.81, -8.26, 7.67], [3.83, -8.24, 3.15], [-0.05, -8.25, 5.41], [4.7, -9.89, 1.0], [-0.95, -9.92, 7.57], [0.89, -9.92, 3.28], [2.85, -9.88, 5.28], [3.89, -4.96, -4.26], [6.77, -6.61, -4.36], [1.97, -4.85, -1.19], [5.83, -4.95, -7.4], [4.69, -6.64, -1.3], [3.05, -6.58, -7.25], [3.99, -4.94, -7.69], [3.82, -4.91, -0.91], [5.81, -4.96, -5.44], [1.96, -4.94, -3.14], [6.75, -6.6, -7.57], [1.11, -6.43, -0.87], [2.9, -6.57, -5.3], [4.93, -6.6, -3.27], [1.88, -4.94, 4.29], [4.77, -6.59, 4.27], [-0.06, -4.95, 7.36], [3.8, -4.92, 1.25], [2.8, -6.61, 7.25], [0.93, -6.54, 1.26], [1.97, -4.83, 1.02], [1.8, -4.96, 7.67], [3.83, -4.93, 3.19], [-0.05, -4.95, 5.43], [4.63, -6.61, 1.0], [-0.95, -6.61, 7.56], [0.89, -6.56, 3.29], [2.86, -6.6, 5.27], [1.88, -1.64, 4.37], [4.77, -3.3, 4.31], [-0.07, -1.66, 7.4], [3.77, -1.58, 1.26], [2.81, -3.3, 7.31], [0.93, -3.23, 1.34], [1.94, -1.6, 0.92], [1.78, -1.65, 7.7], [3.79, -1.62, 3.21], [-0.08, -1.6, 5.49], [4.67, -3.23, 1.03], [-1.01, -3.3, 7.59], [0.89, -3.25, 3.34], [2.86, -3.3, 5.32], [1.9, 1.65, 4.27], [4.75, 0.01, 4.35], [-0.14, 1.61, 7.22], [3.8, 1.69, 1.23], [2.84, -0.02, 7.37], [0.94, 0.04, 1.31], [1.96, 1.67, 0.95], [1.56, 1.63, 8.0], [3.8, 1.64, 3.2], [-0.06, 1.65, 5.4], [4.7, 0.03, 1.03], [-0.99, 0.05, 7.79], [0.92, 0.0, 3.31], [2.83, 0.04, 5.4], [7.65, -11.56, 4.32], [10.51, -13.19, 4.23], [5.71, -11.5, 7.35], [9.59, -11.55, 1.22], [8.56, -13.16, 7.32], [6.75, -13.21, 1.33], [7.73, -11.56, 0.91], [7.56, -11.5, 7.66], [9.57, -11.54, 3.17], [5.72, -11.54, 5.41], [10.49, -13.2, 1.05], [4.79, -13.13, 7.56], [6.7, -13.21, 3.32], [8.67, -13.21, 5.34], [7.62, -8.3, 4.14], [10.52, -9.89, 4.33], [5.74, -8.21, 7.31], [9.61, -8.28, 1.25], [8.56, -9.84, 7.27], [6.66, -9.96, 1.26], [7.74, -8.3, 0.96], [7.58, -8.18, 7.67], [9.63, -8.25, 3.15], [5.72, -8.23, 5.36], [10.51, -9.91, 1.01], [4.81, -9.85, 7.53], [6.65, -9.94, 3.25], [8.61, -9.92, 5.28]]}}, "notes_on_the_results": {"doubts": ["At 32.6 eV the total energy drifted by -1.5 eV, or 5% of the kick."]}, "run_times": ["r²SCAN relaxation of the crystal's own cell in VASP (14 atoms): 1,549 s on 16 vCPUs (Intel Xeon).", "r²SCAN relaxation in VASP (182 atoms): 1,929 s on 32 vCPUs (Intel Xeon).", "a leg of a r²SCAN trajectory in VASP, 29 runs (182 atoms): 1,796 to 7,465 s each on 32 vCPUs (AMD EPYC, Intel Xeon).", "r²SCAN relaxation after a trajectory, in VASP, 2 runs (182 atoms): 1,856 to 3,038 s each on 32 vCPUs (AMD EPYC, Intel Xeon).", "single points in VASP (r²SCAN, PBEsol, RPBE), 3 runs (182 atoms): 843 to 1,088 s each on 32 vCPUs (AMD EPYC, Intel Xeon).", "single point in VASP (r²SCAN), 7 runs (182 atoms): 829 to 3,216 s each on 32 vCPUs (AMD EPYC, Intel Xeon).", "single points in VASP (r²SCAN, HSE06), 3 runs (182 atoms): 8,655 to 9,998 s each on 32 vCPUs (AMD EPYC, Intel Xeon).", "r²SCAN single point in VASP, with Bader's charges by critic2 (182 atoms): 679 s on 32 vCPUs (Intel Xeon)."]}